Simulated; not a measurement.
{"formula": "ScAgBi2", "space_group": "P4/nmm", "property": "orbital make-up of the electronic states", "method": {"name": "r²SCAN+rVV10, with Löwdin's projections of the states", "program": "our DFT code", "known_error": "In our tests on 61 crystals, our DFT code and VASP agreed within 0.05 eV on a centre and 1 point on a share nine times in ten, but another choice of orbitals often changes a share by 10 to 60% of itself, and typically moves a centre by 0.1 eV, or by 0.3 for an early metal's d and 0.7 for a metal's p."}, "notes": ["Our DFT code projects the states on free atoms' orbitals, made orthogonal by Löwdin's method, and our own script averages over energy, so counts and shares are approximate.", "A shell's centre is the mean energy of the middle 80% of its filled states, over all its element's atoms, and its marks are the means around their 10% and 90% points. Its count includes its share of the bonds, so a formally empty shell has one too.", "Energies are from the Fermi level, and states are counted down to −12 eV, or −17 for Sc 3d, Bi 6s and Bi 6p. A shell may have gaps between its marks, so its centre is a mean and needn't be a level. Weight in a distant band can pull a mark far out, and the centre too.", "Densities of states are of both spins, and are converged to about 5%, except beside narrow peaks and in dips. Those at the Fermi level are averaged over about 0.1 eV, so beside a steep edge they take in its tail.", "The rest of the states lies in shells that aren't named, such as most elements' outer s, or in no orbital, as between the atoms. Most metals' empty p shells aren't projected on, so their neighbours' counts and shares take in part of that weight.", "The d shell of Sc is wide enough to take in part of the neighbours' states, so its weight in the filled states and at the Fermi level can be too high.", "These states are calculated without spin–orbit coupling, which would split Bi 6p."], "structure": {"origin_choice": 2, "cell": {"a": 4.385, "c": 10.1}, "sites": [["Sc", "2c", 0.25, 0.25, 0.2588], ["Ag", "2a", 0.75, 0.25, 0], ["Bi", "2b", 0.75, 0.25, 0.5], ["Bi", "2c", 0.25, 0.25, 0.8045]], "relaxed_in": "r²SCAN+rVV10", "starting_structure": "a calculated one from the Alexandria database"}, "values": {"filled_shells": {"Sc 3d": {"electrons_per_atom": 1.9, "centre_eV": -1.84, "lower_mark_eV": -6.3, "upper_mark_eV": -0.4}, "Ag 4d": {"electrons_per_atom": 9.8, "centre_eV": -5.03, "lower_mark_eV": -5.8, "upper_mark_eV": -3.9}, "Bi 6s": {"electrons_per_atom": 1.8, "centre_eV": -11.17, "lower_mark_eV": -12.8, "upper_mark_eV": -6.0}, "Bi 6p": {"electrons_per_atom": 3.6, "centre_eV": -3.09, "lower_mark_eV": -6.4, "upper_mark_eV": -0.8}}, "states_at_the_fermi_level_per_eV_per_atom": 0.3, "mean_states_per_eV_per_atom_in_ranges_from_the_fermi_level": {"−1.5 to 0 eV": 0.48, "−0.3 to 0 eV": 0.36, "0 to 0.3 eV": 0.28, "0 to 1.5 eV": 0.71}, "shares_at_the_fermi_level_percent": {"Bi 6p": 53, "Sc 3d": 32, "Bi 6s": 4, "Ag 4d": 3, "the rest": 8}, "states_at_the_fermi_level_per_eV_per_atom_of_its_element": {"Sc 3d": 0.39, "Ag 4d": 0.04, "Bi 6s": 0.023, "Bi 6p": 0.32}}, "ground_state": {"method": "r²SCAN+rVV10", "program": "our DFT code", "energy_above_hull_meV_per_atom": 110, "magnetic_order": "none"}, "notes_on_the_results": {"notes": ["Within 1.5 eV of the Fermi level the density of states, per eV and atom and averaged over about 0.1 eV, is highest (1.90) at the upper end of that range. Within 1.5 eV of the Fermi level it is lowest (0.18) at +0.45 eV."]}, "run_times": {"this_property": ["Our DFT code, r²SCAN+rVV10 single point with density of states (8 atoms, 256 k-points, 1,575-point k-mesh for the density of states): 18 s on 16 vCPUs (AMD EPYC)."]}}